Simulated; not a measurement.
{"series": "A radical breaks one of a surface atom's bonds (the etchant: H; the surface: Si(100)-(2×1), with one H on each dimer atom; the site: 1; the atom's end groups at first: H; the atom that the radical attacks: the reacting one; the kind of bond: one to the solid; the earlier steps' gas: H₂)", "what_changes": "the number of earlier steps on that atom, and where an atom has unlike bonds the one that breaks", "about": "These values are gathered from the members' own records, and the series may have further members that aren't given here. A pair of members is compared in the methods that have both. The methods disagree on it if two put it in opposite orders, each by more than any stated margin, and it's otherwise too close to tell if one is within that margin. Signs are counted likewise. A percentage is null where the mean size is within the margin. Agreement between methods doesn't show that they're right.", "quantities": [{"quantity": "the largest rise on the whole way from the reactants to the products, any desorption included, in eV", "methods_and_checks": ["Plane-wave PAW DFT on slabs in the DFT code, with no zero-point terms. A learned potential proposed the structures, r²SCAN+rVV10 converged them, and any other method is a single point on those. For five abstractions of H from silanes and germane by H or Br atoms in the gas, whose measured activation energies are 0.03 to 0.22 eV, r²SCAN+rVV10 and HSE06-D3(BJ) gave no barrier, and CCSD(T) on r²SCAN+rVV10's paths was 67% too low, so all missed our mark. The highest step of one atom's removal didn't predict the measured activation energies of eight whole etches of Si and SiO₂, and missed our mark. Three of those, all by halogens or their atoms, had a stage for which no path to a stable product was found, and the other five were off by 0.8 eV on average (about 80%). RPBE has no dispersion term, so can put a state that dispersion binds, as it does a large adsorbed molecule, far too high. The methods' agreement is therefore also counted without it. A value “on a cluster” is a hybrid's on the slab, corrected to the named method on a cluster that is cut from it, and so isn't independent of that hybrid's."], "members": [{"member": "0, (*Si)₂(*SiH)SiH, bond to *Si (a back bond)", "note": "No saddle was found. Its own record lists a doubt. A search for the etchant's first reaction there has a record of its own. Its path was found by leading the etchant in along one line, and a free one may react elsewhere first.", "r²SCAN+rVV10": 0.0}, {"member": "0, (*Si)₂(*SiH)SiH, bond to *SiH (a dimer bond)", "note": "No saddle was found. Its own record lists a doubt. Its path was found by leading the etchant in along one line, and a free one may react elsewhere first.", "r²SCAN+rVV10": 0.0}, {"member": "1, (*Si)₂SiH₂, bond to *Si (a back bond)", "note": "No saddle was found. Its own record lists a doubt. A search for the etchant's first reaction there has a record of its own. Its path was found by leading the etchant in along one line, and a free one may react elsewhere first.", "r²SCAN+rVV10": 0.0}, {"member": "2, (*Si)SiH₃, bond to *Si (a back bond)", "note": "No saddle was found. Its own record lists a doubt. Earlier steps left its group in a pit, and the value includes the relief of any strain there.", "r²SCAN+rVV10": 0.25, "HSE06-D3(BJ)": 0.36, "rev-vdW-DF2": 0.26, "RPBE": 0.0}]}, {"quantity": "the reaction energy, in eV", "methods_and_checks": ["Plane-wave PAW DFT on slabs in the DFT code, with no zero-point terms. A learned potential proposed the structures, r²SCAN+rVV10 converged them, and any other method is a single point on those. For five abstractions of H from silanes and germane by H or Br atoms in the gas, whose measured activation energies are 0.03 to 0.22 eV, r²SCAN+rVV10 and HSE06-D3(BJ) gave no barrier, and CCSD(T) on r²SCAN+rVV10's paths was 67% too low, so all missed our mark. The highest step of one atom's removal didn't predict the measured activation energies of eight whole etches of Si and SiO₂, and missed our mark. Three of those, all by halogens or their atoms, had a stage for which no path to a stable product was found, and the other five were off by 0.8 eV on average (about 80%). RPBE has no dispersion term, so can put a state that dispersion binds, as it does a large adsorbed molecule, far too high. The methods' agreement is therefore also counted without it. A value “on a cluster” is a hybrid's on the slab, corrected to the named method on a cluster that is cut from it, and so isn't independent of that hybrid's."], "members": [{"member": "0, (*Si)₂(*SiH)SiH, bond to *Si (a back bond)", "note": "Its own record lists a doubt. A search for the etchant's first reaction there has a record of its own.", "r²SCAN+rVV10": -0.99, "CCSD(T) on a cluster": -0.91, "HSE06-D3(BJ)": -0.92, "rev-vdW-DF2": -1.07, "RPBE": -0.85, "ωB97M-V on a cluster": -0.96}, {"member": "0, (*Si)₂(*SiH)SiH, bond to *SiH (a dimer bond)", "note": "Its own record lists a doubt.", "r²SCAN+rVV10": -1.31, "CCSD(T) on a cluster": -1.24, "HSE06-D3(BJ)": -1.24, "rev-vdW-DF2": -1.36, "RPBE": -1.08, "ωB97M-V": -1.25}, {"member": "1, (*Si)₂SiH₂, bond to *Si (a back bond)", "note": "Its own record lists a doubt. A search for the etchant's first reaction there has a record of its own.", "r²SCAN+rVV10": -1.06, "CCSD(T) on a cluster": -1.02, "HSE06-D3(BJ)": -1.0, "rev-vdW-DF2": -1.15, "RPBE": -0.95, "ωB97M-V on a cluster": -1.06}, {"member": "2, (*Si)SiH₃, bond to *Si (a back bond)", "note": "Its own record lists a doubt. Earlier steps left its group in a pit, and the value includes the relief of any strain there.", "r²SCAN+rVV10": -1.41, "HSE06-D3(BJ)": -1.16, "rev-vdW-DF2": -1.49, "RPBE": -1.94}], "agreement": {"margin": 0.03, "all methods but CCSD(T) on a cluster and RPBE and ωB97M-V on a cluster": {"on_each_member's_sign": {"agree": 4, "disagree": 0}, "on_each_pair's_order": {"agree": 5, "disagree": 1}}, "all methods": {"on_each_member's_sign": {"agree": 4, "disagree": 0}, "on_each_pair's_order": {"agree": 5, "disagree": 1}}, "HSE06-D3(BJ) against r²SCAN+rVV10": {"on_each_member's_sign": {"agree": 4, "disagree": 0}, "on_each_pair's_order": {"agree": 5, "disagree": 1}, "mean_difference": 0.113, "mean_absolute_difference_as_percent_of_the_mean_size": 9.4, "mean_absolute_difference_in_changes_between_members_as_percent_of_their_mean_size": 37.7}, "rev-vdW-DF2 against r²SCAN+rVV10": {"on_each_member's_sign": {"agree": 4, "disagree": 0}, "on_each_pair's_order": {"agree": 6, "disagree": 0}, "mean_difference": -0.075, "mean_absolute_difference_as_percent_of_the_mean_size": 6.3, "mean_absolute_difference_in_changes_between_members_as_percent_of_their_mean_size": 7.9}, "RPBE against r²SCAN+rVV10": {"on_each_member's_sign": {"agree": 4, "disagree": 0}, "on_each_pair's_order": {"agree": 6, "disagree": 0}, "mean_difference": -0.0125, "mean_absolute_difference_as_percent_of_the_mean_size": 21.2, "mean_absolute_difference_in_changes_between_members_as_percent_of_their_mean_size": 153.0}, "CCSD(T) on a cluster against r²SCAN+rVV10": {"on_each_member's_sign": {"agree": 3, "disagree": 0}, "on_each_pair's_order": {"agree": 3, "disagree": 0}, "mean_difference": 0.0633, "mean_absolute_difference_as_percent_of_the_mean_size": 5.7, "mean_absolute_difference_in_changes_between_members_as_percent_of_their_mean_size": 12.5}, "ωB97M-V on a cluster against r²SCAN+rVV10": {"on_each_member's_sign": {"agree": 2, "disagree": 0}, "on_each_pair's_order": {"agree": 1, "disagree": 0}, "mean_difference": 0.015, "mean_absolute_difference_as_percent_of_the_mean_size": 1.5, "mean_absolute_difference_in_changes_between_members_as_percent_of_their_mean_size": 42.9}}}]}